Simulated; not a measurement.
{"formula": "Zn2Mn9O13", "space_group": "P-1", "property": "orbital make-up of the electronic states", "method": {"name": "r²SCAN+U (U = 1.7 eV on Mn), with Löwdin's projections of the states", "program": "our DFT code", "known_error": "In our tests on eleven compounds of Cr to Ni, VASP's U, which acts on other orbitals than our DFT code's, gave the d states 1 to 9 points more of the valence edge, in one made the lowest empty state another band's, and moved the d states' centre up by up to 0.4 eV and the anion's p down by up to 0.6 in the five where those were compared, while another choice of orbitals often changes a share by 10 to 60% of itself."}, "notes": ["Our DFT code projects the states on free atoms' orbitals, made orthogonal by Löwdin's method, and our own script averages over energy, so counts and shares are approximate.", "A shell's centre is the mean energy of the middle 80% of its filled states, over all its element's atoms, and its marks are the means around their 10% and 90% points. Its count includes its share of the bonds, so a formally empty shell has one too.", "What a shell has below the lowest energy that is counted, as in the 2s bands of N, O and F, is left out, so its count can be short.", "In our tests against measurement (in arXiv:1505.05245 and arXiv:2007.11150), r²SCAN put the d states of Zn and Cd 1.6 to 3.2 eV too high.", "Energies are from the valence-band top, and states are counted down to −12 eV, or −17 for Zn 3d. A shell may have gaps between its marks, so its centre is a mean and needn't be a level. Weight in a distant band can pull a mark far out, and the centre too.", "The U lowers the filled states of the shell that it acts on and raises the empty ones, so these figures depend on its size.", "The shares of the highest filled and the lowest empty state are means over any states that are degenerate with them. Those within 0.3 eV can differ, since a flatter band nearby can outweigh that state.", "The rest of the states lies in shells that aren't named, such as most elements' outer s, or in no orbital, as between the atoms. Most metals' empty p shells aren't projected on, so their neighbours' counts and shares take in part of that weight.", "The remaining notes are on the crystal's structure and ground state.", "In our tests on oxides, the gap in r²SCAN with a U missed measured ones by 0.5 eV on average, and was about as often too wide as too narrow.", "r²SCAN+U can choose the wrong magnetic order, or give one to a crystal that really has none."], "caution": "The crystal's structure or ground state is in some doubt; see the notes after the results.", "structure": {"cell": {"a": 3.209, "b": 4.966, "c": 17.709, "alpha": 97.74, "beta": 94.74, "gamma": 93.18}, "sites": [["Zn", "2i", -0.1973, 0.5216, 0.2735], ["Mn", "1a", 0, 0, 0], ["Mn", "2i", 0.2013, 0.302, 0.5391], ["Mn", "2i", 0.3578, 0.5281, 0.9148], ["Mn", "2i", 0.2592, -0.0169, 0.1829], ["Mn", "2i", 0.324, 0.0856, 0.3677], ["O", "1f", 0.5, 0, 0.5], ["O", "2i", 0.2008, 0.1837, 0.6381], ["O", "2i", 0.2658, 0.279, 0.8164], ["O", "2i", 0.094, 0.2187, 0.1003], ["O", "2i", 0.1847, 0.4271, 0.4403], ["O", "2i", 0.3886, 0.7374, 0.0241], ["O", "2i", 0.2822, 0.2884, 0.2741]], "relaxed_in": "r²SCAN+U (U = 1.7 eV on Mn)", "starting_structure": "a calculated one from the Materials Project"}, "values": {"filled_shells": {"Zn 3d": {"electrons_per_atom": 9.9, "centre_eV": -6.0, "lower_mark_eV": -6.8, "upper_mark_eV": -3.7}, "Mn 3d": {"electrons_per_atom": 5.1, "centre_eV": -3.68, "lower_mark_eV": -6.3, "upper_mark_eV": -1.3}, "O 2p": {"electrons_per_atom": 5.2, "centre_eV": -4.4, "lower_mark_eV": -6.6, "upper_mark_eV": -1.8}}, "shares_within_0.3_eV_of_the_valence_band_top_percent": {"Mn 3d": 61, "O 2p": 30, "the rest": 8}, "shares_within_0.3_eV_of_the_conduction_band_bottom_percent": {"Mn 3d": 50, "O 2p": 43, "the rest": 7}, "shares_of_the_highest_filled_state_percent": {"Mn 3d": 58, "O 2p": 34, "the rest": 7}, "shares_of_the_lowest_empty_state_percent": {"Mn 3d": 51, "O 2p": 41, "the rest": 7}}, "ground_state": {"method": "r²SCAN+U", "program": "our DFT code", "energy_above_hull_meV_per_atom": 35, "magnetic_order": "antiferromagnetic"}, "notes_on_the_results": {"notes": ["The remaining notes are on the crystal's structure and ground state.", "The crystal's relaxation moved far from the starting structure.", "The electrons with a U may settle in several states, and this is the lowest that a search found in this cell."]}, "run_times": {"this_property": ["Our DFT code, r²SCAN+U single point with density of states (48 atoms, 108 k-points, 440-point k-mesh for the density of states, spin-polarised): 15 min on 16 vCPUs (AMD EPYC)."]}}